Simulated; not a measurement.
{"formula": "CsPuH2Br8", "space_group": "P-1", "property": "orbital make-up of the electronic states", "method": {"name": "r²SCAN+rVV10, with Löwdin's projections of the states", "program": "our DFT code", "known_error": "In our tests on 61 crystals, our DFT code and VASP agreed within 0.05 eV on a centre and 1 point on a share nine times in ten, but another choice of orbitals often changes a share by 10 to 60% of itself, and typically moves a centre by 0.1 eV, or by 0.3 for an early metal's d and 0.7 for a metal's p."}, "notes": ["Our DFT code projects the states on free atoms' orbitals, made orthogonal by Löwdin's method, and our own script averages over energy, so counts and shares are approximate.", "A shell's centre is the mean energy of the middle 80% of its filled states, over all its element's atoms, and its marks are the means around their 10% and 90% points. Its count includes its share of the bonds, so a formally empty shell has one too.", "Energies are from the valence-band top, and states are counted down to −12 eV, or −17 for Cs 5p, Pu 6d and Br 4p. A shell may have gaps between its marks, so its centre is a mean and needn't be a level. Weight in a distant band can pull a mark far out, and the centre too.", "In reality the 5f states of Pu are much changed by spin–orbit coupling and by correlation, which are left out, so their figures are only a rough guide.", "The shares of the highest filled and the lowest empty state are means over any states that are degenerate with them. Those within 0.3 eV can differ, since a flatter band nearby can outweigh that state.", "The rest of the states lies in shells that aren't named, such as most elements' outer s, or in no orbital, as between the atoms. Most metals' empty p shells aren't projected on, so their neighbours' counts and shares take in part of that weight.", "The empty d shell of Cs isn't projected on, so the other atoms' shares take in part of that weight.", "The d shell of Pu is wide enough to take in part of the neighbours' states, so its weight in the filled states can be too high.", "These states are calculated without spin–orbit coupling, which would split Br 4p and Cs 5p.", "The remaining notes are on the crystal's structure and ground state.", "A partly filled 5f shell has several states in r²SCAN, and a calculation can end in one that is up to 0.1 eV per atom above the lowest, with another gap and another ranking of the magnetic orders.", "r²SCAN puts the filled 5f levels of plutonium too high and the empty ones too low, so the real gap may be much wider than r²SCAN's, as it was by 1.5 to 2 eV in our tests of three dioxides.", "r²SCAN+rVV10 can choose the wrong magnetic order, or give one to a crystal that really has none."], "caution": "The crystal's structure or ground state is in some doubt; see the notes after the results.", "structure": {"cell": {"a": 6.786, "b": 6.678, "c": 9.397, "alpha": 91.41, "beta": 61.28, "gamma": 81.5}, "sites": [["Cs", "1a", 0, 0, 0], ["Pu", "1b", 0, 0, 0.5], ["H", "2i", 0.4518, 0.3914, 0.7232], ["Br", "2i", 0.3219, 0.7774, 0.5508], ["Br", "2i", 0.0032, 0.3211, 0.672], ["Br", "2i", 0.324, 0.1113, 0.2252], ["Br", "2i", 0.3229, 0.4517, 0.897]], "relaxed_in": "r²SCAN+rVV10", "starting_structure": "a calculated one from the Alexandria database"}, "values": {"filled_shells": {"Cs 5p": {"electrons_per_atom": 6.0, "centre_eV": -6.5, "lower_mark_eV": -6.5, "upper_mark_eV": -6.4}, "Pu 6d": {"electrons_per_atom": 2.5, "centre_eV": null, "lower_mark_eV": null, "upper_mark_eV": -1.4}, "Pu 5f": {"electrons_per_atom": 4.9, "centre_eV": -1.37, "lower_mark_eV": -1.9, "upper_mark_eV": -0.4}, "H 1s": {"electrons_per_atom": 0.5, "centre_eV": -4.7, "lower_mark_eV": -4.8, "upper_mark_eV": -4.2}, "Br 4p": {"electrons_per_atom": 5.2, "centre_eV": -1.3, "lower_mark_eV": -3.1, "upper_mark_eV": -0.3}}, "shares_within_0.3_eV_of_the_valence_band_top_percent": {"Br 4p": 93, "Pu 5f": 6, "the rest": 1}, "shares_within_0.3_eV_of_the_conduction_band_bottom_percent": {"Pu 5f": 67, "Br 4p": 31, "the rest": 2}, "shares_of_the_highest_filled_state_percent": {"Br 4p": 99, "Pu 5f": 1}, "shares_of_the_lowest_empty_state_percent": {"Pu 5f": 99, "the rest": 1}}, "ground_state": {"method": "r²SCAN+rVV10", "program": "our DFT code", "energy_above_hull_meV_per_atom": 42, "magnetic_order": "antiferromagnetic"}, "notes_on_the_results": {"notes": ["Part of Pu 6d lies far down, among the s bands, which pull its lower mark down to −13.6 eV, and can pull its centre too, which comes out at −4.37 eV, so neither is given as a value.", "The highest energy at which Cs 5p holds most of the states is −6.46 eV, and the next band begins 1.60 eV above that.", "The remaining notes are on the crystal's structure and ground state.", "The crystal's relaxation moved far from the starting structure.", "The crystal's strongest bonds, judged by their lengths, formed layers before its relaxation, and now form a three-dimensional network.", "The ground state's moments on plutonium are the spins alone, without the orbital moments that spin–orbit coupling brings. The real moments on plutonium, and their order, may be quite different, or they may vanish."]}, "run_times": {"this_property": ["Our DFT code, r²SCAN+rVV10 single point with density of states (24 atoms, 48 k-points, 294-point k-mesh for the density of states, spin-polarised): 2.6 min on 16 vCPUs (AMD EPYC)."]}}